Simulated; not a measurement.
{"formula": "Sr4Al6MoO16", "space_group": "I-4m2", "property": "effective masses", "method": {"name": "r²SCAN without spin–orbit coupling or phonons, as the bare bands' conductivity masses, averaged over each edge's carriers at 300 K", "program": "The DFT code and BoltzTraP2 26.3.1"}, "notes": ["A carrier's mass is the harmonic mean over directions.", "The distance to the next band is the least at one k-point, among the states within 0.1 eV of the edge.", "A density-of-states mass gives the effective density of states at 300 K, and can lie under the conductivity mass where a band isn't parabolic.", "The remaining notes are on the crystal's structure and ground state.", "In a wide-gap oxide of Ti, V, Nb, Ta, Mo or W, the gap in r²SCAN is typically 0 to 15% below the measured edge of absorption, by our tests."], "caution": "Some of these results are doubtful; see the notes after them.", "structure": {"cell": {"a": 9.409, "c": 9.595}, "sites": [["Sr", "8g", 0.2416, 0.2416, 0], ["Al", "2a", 0, 0, 0], ["Al", "2b", 0, 0, 0.5], ["Al", "8i", 0.2481, 0, 0.254], ["Mo", "2c", 0, 0.5, 0.25], ["O", "8h", 0.3388, 0.8388, 0.25], ["O", "8i", 0.1536, 0, 0.0988], ["O", "8i", 0.1641, 0, 0.4155], ["O", "8i", 0.347, 0, 0.858]], "relaxed_in": "r²SCAN", "starting_structure": "a calculated one from the Materials Project"}, "values": {"electron_mass_mₑ": 7.7, "electron_masses_by_direction_mₑ": {"in the ab plane": 8.4, "along c": 6.5}, "electron_density_of_states_mass_mₑ": 6.0, "effective_density_of_conduction_states_at_300_K_per_cm3": 3.7e+20, "conduction_bottom_at": "Γ", "distance_to_the_next_conduction_band_eV": 0.16, "hole_mass_mₑ": 2.0, "hole_masses_by_direction_mₑ": {"in the ab plane": 2.1, "along c": 1.9}, "hole_density_of_states_mass_mₑ": 1.9, "effective_density_of_valence_states_at_300_K_per_cm3": 6.5e+19, "valence_top_at": "Γ", "distance_to_the_next_valence_band_eV": 0.41}, "ground_state": {"method": "r²SCAN", "program": "dft", "energy_above_hull_meV_per_atom": 9, "magnetic_order": "none"}, "notes_on_the_results": {"on_the_method": {"known_error": "We have no test on bands as narrow as its electrons', whose masses depend strongly on the functional, and whose real carriers often hop as small polarons, while in our tests the holes' masses of nine semiconductors were 13% off HSE06's."}}, "run_times": {"this_property": ["r²SCAN single point with band energies, 5 runs (27 atoms, 3×3×3 k-mesh): from 12 s (bands at 18 k-points) to 56 s (bands at 320 k-points) on 16 vCPUs (AMD EPYC), summing to 2.8 min.", "BoltzTraP2, band interpolation and Boltzmann transport (27 atoms, 6 bands, 126 irreducible k-points): 3 s on 4 vCPUs (Intel Xeon).", "Together these used 44 vCPU-minutes."]}}